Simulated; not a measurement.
{"property": "capture of carriers at a defect's level", "host": "α-Al₂O₃", "formula": "Al2O3", "space_group": "R-3c", "defect": "Hf on a site of Al", "symbol": "Hf_Al", "level": "(-1/-2)", "series": ["Capture at the levels of Hf_Al in α-Al₂O₃", "Capture at the (-1/-2) level of Hf_Al in α-Al₂O₃, alone and with a neighbouring defect", "Capture at the (-1/-2) level of defects on a site of Al in α-Al₂O₃", "Capture at the (-1/-2) level of Hf on a cation's site, in several hosts"], "method": "Every value is calculated by DFT, and not measured, in our plane-wave PAW DFT code. Each is under its method's name: the screened hybrid HSE06; DD-r²SCAN, which is r²SCAN with a share of 1/ε∞ = 0.322 of unscreened exact exchange; the middle-range hybrid HISS; or plain r²SCAN, whose gap is too narrow. The cell has 190 sites, on r²SCAN's lattice, with one mean-value k-point and smooth cutoffs centred on 510 eV (HSE06 and HISS) and 540 eV (DD-r²SCAN and r²SCAN). Each charge's start came from a search of many sites, shapes and spins in r²SCAN and HSE06, on an earlier build. HSE06 relaxed those starts. To find two states that a downhill path joins, one charge's structure is then given the other charge and relaxed. Each method relaxed both states at those spins, and followed each along the line through the minima, with closed shells kept unpolarised. Lower electronic states were searched for at both minima's structures, and not at the other points. The points take a looser SCF tolerance than the default, which moved a test's energy by under 0.2 meV. Where the carrier leaves its orbital on the defect, the difference of the two curves is extended as a straight line. Levels have Kumagai and Oba's correction (Phys. Rev. B 89, 195205), and count from that method's own band edges. The ions beyond the cell are added, as a second vibration that a point charge displaces, to the relaxation energies, Huang–Rhys factors, light, barriers and cross-sections. Cross-sections follow Alkauskas, Yan and Van de Walle (Phys. Rev. B 90, 075202), on each method's anharmonic curves. All take HSE06's electron–phonon coupling with the bands within 26 meV of the edge, uncorrected for the cell's charge, and a point charge's Sommerfeld factor at HSE06's harmonic mean mass. That analysis is by our own code. There is no spin–orbit coupling, dispersion term, vibrational entropy or narrowing of the gap by vibrations.", "lab_check": {"result": "This kind missed most of the marks that were set before it was compared with measurements. Only its levels passed. The figures are HSE06's, mostly for Si, Ge and GaN, and no gate oxide or silicon nitride was checked.", "levels": "Passed in HSE06 and DD-r²SCAN, and missed in the other two. 55 of 57 were found, and missed by 0.13 eV on average (10% of the gap), and by up to 0.67. DD-r²SCAN's missed by 0.13, HISS's by 0.18 and r²SCAN's by 0.28. Differences within a host missed by 0.14 eV, which is 90% of their mean size, though those over 0.2 eV had the right sign in 93% of pairs. The only three in oxides (Ga₂O₃ and ZnO) were all about 0.4 eV too shallow (34 to 71% of their depth). HSE06's gaps of GaN and AlN are 8% too narrow, and the other hybrids' 5 to 16% too wide. Oxides' gaps may be further off.", "relaxation_energies": "Missed. 20 were too large by 0.17 eV on average (53% of the measured mean), as an offset and not a factor, and the other hybrids' were larger still. In GaN about 0.07 eV of that comes from how the measured ones are defined. Changes within a host were good to 28%, and those over 0.1 eV had the right sign in 96% of pairs. Ten phonon energies were 37% too low, largely as they leave out the ions beyond the cell.", "light": "Missed. All 16 energies were too low, by 0.45 eV on average (17%; DD-r²SCAN's missed by 12% and HISS's by 11%) and by up to 1.3 in ZnO, though changes over 0.2 eV within a host all had the right sign. Ten widths in GaN were within 11% on average, but their order was unreliable.", "cross_sections": "Missed badly. 30 of 44 got a value. The 16 that release under three times their relaxation energy were off by a median factor of 10, and by up to 10⁵. The other 14 were off by a median factor of about 6,000, and by up to 10¹⁰ or more, nearly all too low, as were all 7 at attractive centres.", "barriers": "Missed. The cross-sections' own had a value for only 11, which missed by 0.02 eV on average, or as much as their size. Of the 16 classical barriers on the curves, 8 were under 0.1 eV, and the rest were 0.12 to 2.3 eV. So a high barrier or a small cross-section here doesn't show that the real capture is slow."}, "known_error": "A random sample, of 69 levels of 25 defects, was repeated in HSE06 in a cell about twice as large, at one k-point. In gaps over 2 eV the levels moved by 0.3% of the gap on average, the relaxation energies by 1.5% of their mean and the barriers by 5% of theirs. In narrower gaps those were 1.3%, 7% and 27%, the last mostly in a few cases. Cross-sections typically moved under twofold, but at worst by over 10⁵ (in Ge). By the later, fuller set of those repeats, about one in nine distances between the minima, and one in seven Huang–Rhys factors, moved by 10% or more. Searching 26 crossings in all coordinates changed their barriers by about 20% of their mean, and lowered 5 by over 0.1 eV. In a small cell, VASP's HSE06 repeated 172 sums of the two relaxation energies to 0.3% of their mean in the wider gaps, and to 0.5% in the narrower. In one more it ended in another electronic state, and was 55% higher. A barrier that rests on an extended curve is rough. Searching 61 defects again, with three times the random moves, found a lower state at 7 of their 183 stable charges (4%).", "definitions": "Q is the mass-weighted distance along the straight line from the higher charge's minimum (x = 0) to the lower's (x = 1). A charge's relaxation energy is its energy at the other's structure above its own minimum. Its phonon energy is from the cell's curvature along Q about that minimum, and its Huang–Rhys factor counts the phonons in its relaxation. A barrier on the curves is the least classical energy at which the two states meet, with the carrier at its band's edge. Tunnelling or a crossing off the line can make a real activation energy far lower, and a repulsive centre's field adds to it. Marcus's is (released − λ)²/4λ, for the mean relaxation energy λ, where the two are within twofold. A capture is inverted if it releases more than the final charge's relaxation energy. Light's energies are vertical ones, between the level and that band's edge. They're given where they lie in the gap and both charges keep the carrier on the defect, and don't show that it glows. A width is at half height, for a Gaussian. It takes one vibration along the line for all those in the cell, and so is narrower than they would give wherever soft and stiff ones both take part. A cross-section is for direct capture by many phonons alone, into one final structure, and is the coefficient over √(3kT/m), with the density-of-states mass. It leaves out capture through excited or hydrogen-like states, other vibrations, Auger capture and light, so a real one can be far larger. The carrier is taken to be in its band, though many oxides trap holes by themselves. A host's atom between the sites, with an empty site beside it, has sometimes just swung aside by about 1 Å, with its bonds whole. A small v is a vacancy.", "notes_with_values_in_HSE06_unless_they_name_another_method": ["Some of these results are doubtful; see the notes after them."], "band_gap_eV": {"HSE06": 8.11, "DD-r²SCAN": 10.15, "HISS": 9.45, "r²SCAN": 7.15}, "level_above_valence_band_eV": {"HSE06": 7.96, "DD-r²SCAN": 9.1, "HISS": 8.74, "r²SCAN": 7.17}, "distance_between_the_minima_u½Å": {"HSE06": 2.39, "DD-r²SCAN": 2.37, "HISS": 2.29, "r²SCAN": 2.48}, "longest_move_of_an_atom_Å": {"HSE06": 0.21, "DD-r²SCAN": 0.21, "HISS": 0.2, "r²SCAN": 0.21}, "part_of_each_relaxation_energy_from_ions_beyond_the_cell_eV": 0.39, "states": [{"charge": -1, "net_spin_μB": 0, "structure_in_HSE06": "One Hf lies on a 6-fold site of Al, with 6 O at 2.03 to 2.22 Å. Of the host's other atoms, these have drawn apart: O–Al from 1.97 to 2.80 Å, Al–O from 1.97 to 2.80 Å and Al–O from 1.97 to 2.80 Å.", "relaxation_energy_eV": {"HSE06": 1.45, "DD-r²SCAN": 1.53, "HISS": 1.5, "r²SCAN": 1.49}, "phonon_energy_meV": {"HSE06": 41, "DD-r²SCAN": 43, "HISS": 44, "r²SCAN": 41}, "Huang_Rhys_factor": {"HSE06": 29.0, "DD-r²SCAN": 30.0, "HISS": 29.0, "r²SCAN": 31.0}}, {"charge": -2, "net_spin_μB": 1, "structure_in_HSE06": "One Hf lies on a 6-fold site of Al, with 6 O at 2.05 to 2.28 Å and 1 Al at 2.62 Å. Of the host's other atoms, these have drawn together: Al–Al from 3.50 to 2.87 Å. Of the host's other atoms, these have drawn apart: O–Al from 1.97 to 2.88 Å, Al–O from 1.97 to 2.87 Å and Al–O from 1.97 to 2.79 Å.", "relaxation_is_a_rough_one_from_an_extended_curve_in": "r²SCAN", "relaxation_energy_eV": {"HSE06": 1.12, "DD-r²SCAN": 1.18, "HISS": 1.15, "r²SCAN": 1.17}, "phonon_energy_meV": {"HSE06": 37, "DD-r²SCAN": 38, "HISS": 38, "r²SCAN": 36}, "Huang_Rhys_factor": {"HSE06": 23.0, "DD-r²SCAN": 24.0, "HISS": 23.0, "r²SCAN": 25.0}}], "electron_capture": {"reaction": "Hf_Al(-1) + e⁻ → Hf_Al(-2)", "centre": "repulsive", "energy_released_eV": {"HSE06": 0.15, "DD-r²SCAN": 1.05, "HISS": 0.7, "r²SCAN": -0.01}, "barrier_on_the_curves_eV": {"DD-r²SCAN": 0.01, "HISS": 0.06}, "Marcus's_barrier_eV": {"HSE06": 0.25, "DD-r²SCAN": 0.02, "HISS": 0.07, "r²SCAN": 0.34}, "absorbed_light_that_frees_the_carrier_eV": {"HSE06": 1.6, "DD-r²SCAN": 2.59, "HISS": 2.2, "r²SCAN": 1.48}, "doubts_on_the_cross_section": "With the coupling at Hf_Al(-1) instead, HSE06 gives 5.2e-21 cm².", "direct_multiphonon_cross_section_at_300_K_cm²": {"HSE06": 2.2e-22, "DD-r²SCAN": 2e-18, "HISS": 3.9e-19, "r²SCAN": 3.9e-24}, "its_range_among_the_hybrids_in_decades": 4.0, "in_HSE06": {"coupling_eV_per_u½Å": 0.0054, "coupling_taken_at": "Hf_Al(-2)", "Sommerfeld_factor_at_300_K": 0.011, "coefficient_at_300_K_cm³_per_s": 4.1e-15, "cross_section_cm²": {"150 K": "under 1e-24", "450 K": 3.4e-21}, "its_activation_energy_near_300_K_eV": 0.19}}, "hole_capture": {"reaction": "Hf_Al(-2) + h⁺ → Hf_Al(-1)", "centre": "attractive", "energy_released_eV": {"HSE06": 7.96, "DD-r²SCAN": 9.1, "HISS": 8.74, "r²SCAN": 7.17}, "barrier_on_the_curves_eV": {"HSE06": "over 2.5", "DD-r²SCAN": "over 2.5", "HISS": "over 2.5", "r²SCAN": "over 2.5"}, "Marcus's_barrier_eV": {"HSE06": "over 2.5", "DD-r²SCAN": "over 2.5", "HISS": "over 2.5", "r²SCAN": "over 2.5"}, "emitted_light_eV": {"HSE06": 6.51, "DD-r²SCAN": 7.56, "HISS": 7.24, "r²SCAN": 5.67}, "its_width_at_0_K_eV": {"HSE06": 0.68, "DD-r²SCAN": 0.7, "HISS": 0.71, "r²SCAN": 0.68}, "doubts_on_the_cross_section": "In HSE06 the capture releases over three times its relaxation energy, where one vibration gives far too little, and other routes usually take over. The coupling is that of one of several orbitals of nearly the same energy, so the carrier's own may differ. An attractive centre often captures much faster through its hydrogen-like states.", "direct_multiphonon_cross_section_at_300_K_cm²": {"HSE06": "under 1e-24", "DD-r²SCAN": "under 1e-24", "HISS": "under 1e-24", "r²SCAN": "under 1e-24"}, "in_HSE06": {"coupling_eV_per_u½Å": 0.042, "coupling_taken_at": "Hf_Al(-1)", "Sommerfeld_factor_at_300_K": 31.0}}, "agreement_between_methods": {"the_level_lies": {"in the gap's upper half": "HSE06, DD-r²SCAN and HISS", "outside the gap": "r²SCAN"}, "the_lower_barrier_on_the_curves_is": {"the electron's": "HSE06, DD-r²SCAN, HISS and r²SCAN"}, "the_electron's_capture_is": {"not inverted": "HSE06, DD-r²SCAN, HISS and r²SCAN"}, "the_hole's_capture_is": {"inverted": "HSE06, DD-r²SCAN, HISS and r²SCAN"}, "range_of_λ_among_the_hybrids_as_percent_of_its_mean": 6}, "atoms_in_HSE06": {"orbital_that_takes_the_carrier": "By Löwdin's projections at x = 0.5 and one k-point, which can make like atoms differ, it has 73% on Hf1 (mostly d), and 1% on the half of the atoms that is furthest from the defect.", "bonds_and_near_distances_that_change_most_Å_from_-1_to_-2": ["O10–Al2 1.905 → 2.033", "Al1–O3 1.923 → 1.797", "O7–Al2 1.977 → 2.097", "O1–Hf1 2.027 → 2.100", "Al2–O9 1.843 → 1.910", "O8–Al1 1.987 → 2.051"], "columns": "atom | place at x = 0, in Å from the defect's middle | move to x = 1, in Å | moments at x = 0 and 1, in μB", "nearest_atoms": ["Hf1 | 0.00 0.00 0.00 | -0.01 -0.10 0.01 | 0.00 0.52", "O1 | -0.88 1.74 0.56 | 0.02 -0.01 0.06 | 0.00 0.03", "O2 | 1.95 -0.10 0.56 | 0.05 0.03 0.00 | 0.00 0.04", "O3 | -1.06 -1.63 0.56 | -0.18 -0.03 -0.10 | 0.00 0.05", "O4 | 0.80 -1.31 -1.60 | 0.01 -0.03 -0.02 | 0.00 0.01", "O5 | -1.53 -0.03 -1.60 | -0.01 -0.01 -0.03 | 0.00 0.01", "O6 | 0.74 1.34 -1.60 | 0.01 -0.03 0.00 | 0.00 0.01", "Al1 | -2.44 -1.43 -0.77 | -0.04 0.01 -0.05 | 0.00 0.01", "Al2 | 0.01 -2.84 1.48 | 0.01 0.17 -0.07 | 0.00 0.09", "O7 | 0.82 -1.61 2.79 | 0.12 0.02 0.15 | 0.00 0.03", "O8 | -3.20 -2.67 0.58 | -0.08 -0.03 -0.02 | 0.00 0.00", "O9 | -0.74 -4.28 0.60 | 0.01 0.04 -0.01 | 0.00 0.00", "O10 | 0.72 -4.06 2.76 | 0.01 0.04 0.00 | 0.00 0.00"]}, "curves_in_HSE06": {"columns": "x | Q in u½Å | the cell's energy in eV above its own minimum, of Hf_Al(-1) | of Hf_Al(-2). Brackets mark a point that the curve leaves out, as one charge's electrons are changing their state there or before it, and a dash one that wasn't obtained.", "points": ["-1.42 | -3.38 | 2.612 | –", "-1.05 | -2.52 | 1.411 | –", "-0.70 | -1.68 | 0.611 | –", "-0.35 | -0.85 | 0.150 | (1.091)", "0.00 | 0.00 | 0.000 | 0.722", "0.25 | 0.60 | 0.071 | 0.431", "0.50 | 1.20 | 0.276 | 0.203", "0.75 | 1.79 | 0.607 | 0.054", "1.00 | 2.39 | 1.057 | 0.000", "1.41 | 3.37 | 2.053 | 0.166", "1.76 | 4.22 | 3.216 | 0.624", "2.12 | 5.06 | 4.689 | 1.423", "2.47 | 5.91 | 6.539 | 2.623"]}, "host_crystal": {"primitive_cell_Å": ["-4.7596 0.0000 0.0000", "2.3798 -4.1219 0.0000", "-2.3798 1.3740 4.3321"], "supercell_matrix": [[-2, -3, -1], [0, 2, -1], [3, 0, -1]], "nearest_image_Å": 12.7, "means_over_directions_in_r²SCAN": {"optical_permittivity": 3.1, "static_permittivity": 10.1, "mean_longitudinal_optical_phonon_meV": 108}, "masses_of_one_band_and_valley_in_HSE06": {"electron": {"density_of_states": 0.38, "harmonic_mean": 0.38}, "hole": {"density_of_states": 2.1, "harmonic_mean": 0.9}}}, "notes_on_the_results": {"notes_with_values_in_HSE06_unless_they_name_another_method": ["In r²SCAN the level lies outside the gap, so one of the two charges would give up its carrier to a band."]}, "run_times": ["HSE06 relaxation and search for lower electronic states in our DFT code, 3 runs (190 atoms): 19 to 28 s each on one H100.", "HSE06 in our DFT code: both charges' relaxations, the points of both curves, and the searches for lower electronic states (190 atoms): 169 s on one H100.", "HSE06 relaxation of the perfect supercell, and band edges in the primitive cell, in our DFT code (190 atoms): 22 s on one H200.", "HSE06 electron–phonon couplings with the band edges in our DFT code (190 atoms): 128 s on one H100.", "DD-r²SCAN in our DFT code: both charges' relaxations, the points of both curves, and the searches for lower electronic states (190 atoms): 233 s on one H100.", "DD-r²SCAN relaxation of the perfect supercell, and band edges in the primitive cell, in our DFT code (190 atoms): 14 s on one H200.", "HISS in our DFT code: both charges' relaxations, the points of both curves, and the searches for lower electronic states (190 atoms): 213 s on one H100.", "HISS relaxation of the perfect supercell, and band edges in the primitive cell, in our DFT code (190 atoms): 28 s on one H200.", "r²SCAN in our DFT code: both charges' relaxations, the points of both curves, and the searches for lower electronic states (190 atoms): 1,331 s on 32 vCPUs (Intel Xeon).", "r²SCAN relaxation of the perfect supercell, and band edges in the primitive cell, in our DFT code (190 atoms): 12 s on 32 vCPUs (AMD EPYC)."]}